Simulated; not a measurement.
{"formula": "SnTaV3O12", "space_group": "R3c", "property": "large polarons", "method": {"name": "r²SCAN, by Fröhlich's model and Feynman's solution of it, from the band masses, the Born charges and the vibrations at Γ", "program": "dft", "known_error": "In our tests on six simple semiconductors and halides, the electrons' coupling lay within 20% of the value that follows from measurements in five (listed by Devreese, arXiv:cond-mat/0004497) and was half of it in CuCl (whose measured phonon we took from memory), and holes, edges of d or f bands and compounds of Pb, Bi or Po weren't tested."}, "notes": ["Spin–orbit coupling is left out. Where an edge is made of the levels of Sn or Ta, other than s levels, it can change that carrier's mass severalfold, and the other values change with the mass.", "Masses are in electron masses, at the polar phonons' energy from each band edge, and α is the Fröhlich coupling. The model leaves out short-range forces, which can trap a carrier whatever its α.", "Here k is in the reciprocal vectors of the cell that is given.", "The remaining notes are on the crystal's structure and ground state.", "In our tests on thirteen oxides of pentavalent V, the gap in r²SCAN was from 13% narrower than the measured one to 30% wider, and more often wider."], "caution": "Some of these results are doubtful; see the notes after them.", "structure": {"cell": {"a": 9.192, "c": 23.598}, "sites": [["Sn", "6a", 0, 0, 0.0003], ["Ta", "6a", 0, 0, 0.2175], ["V", "18b", 0.0515, 0.3867, 0.2743], ["O", "18b", 0.032, 0.1904, 0.2616], ["O", "18b", 0.0389, 0.1976, 0.5501], ["O", "18b", 0.171, 0.473, 0.6177], ["O", "18b", 0.1777, 0.4791, 0.3315]], "relaxed_in": "r²SCAN", "starting_structure": "a guess, made by putting other elements into another crystal's structure, and relaxing or resizing it with learned potentials"}, "values": {"electron_frohlich_coupling": 4.71, "electron_polaron_binding_meV": 355, "electron_polaron_mass_m_e": null, "hole_frohlich_coupling": 6.23, "hole_polaron_binding_meV": null, "hole_polaron_mass_m_e": null, "mean_longitudinal_polar_phonon_meV": 70}, "ground_state": {"method": "r²SCAN", "program": "dft", "energy_above_hull_meV_per_atom": 0, "magnetic_order": "none"}, "notes_on_the_results": {"notes": ["ε∞ is 3.74 and ε₀ is 15.4, and 1/ε∞ − 1/ε₀, as a mean over directions, is 0.203. The longitudinal polar modes that screen most lie between 26 and 127 meV. One mean stands for them only roughly.", "Electrons, at the zone-boundary point k = (0, 0.5, 1): the conductivity mass is 2.9, and α uses ⟨√m⟩² = 2.5. Summed over the polar modes, α is 4.71, and with a mean phonon of 70 meV the length √(ħ/2mω) is 4.7 Å. The polaron is bound by 355 meV, and its mass is 14. With the band's anisotropy, the coupling adds to the polaron's mass, to first order, as α = 6.28 would in a round band. By direction and band, the masses run from about 0.92 to 8.9 or more, so one mass stands for them only roughly. The polaron's mass counts as no value, since at so strong a coupling it rises steeply with any error in α, and the carrier may trap itself.", "Holes, at Γ: the conductivity mass is 4.9, and α uses ⟨√m⟩² = 4.3. Summed over the polar modes, α is 6.23, and with a mean phonon of 70 meV the length √(ħ/2mω) is 3.6 Å. The polaron is bound by 491 meV, and its mass is 39. By direction and band, the masses run from about 2.4 to 12 or more, so one mass stands for them only roughly. The polaron's binding and mass count as no value, since so strongly coupled a carrier may well trap itself and hop, which a large polaron's model doesn't describe. Many carriers would lie further from the edge than the band was followed, so the conductivity mass and the polaron's mass are rough.", "Each band within 0.12 eV of an edge is calculated out to 0.4 Å⁻¹ from it, and interpolated smoothly between the calculated directions. The conductivity mass is from the carriers' mean squared speed in those bands, by Boltzmann's weights. Their kT is set to two fifths of the phonons' energy, so that a parabolic band's current would be carried at that energy.", "For the coupling and the range of masses, a band is taken as a parabola in each direction, which understates α and the polaron's mass where it flattens further out. Where it doesn't reach the phonons' energy, the parabola is fitted where it comes nearest to that, and is rough. In the coupling, a split-off band counts by its Boltzmann factor at 300 K, or is left out if it's over 0.04 eV away and flat in some direction. A polaron's mass is the conductivity mass times the factor that Feynman's whole solution gives for the ellipsoid that best fits its band.", "The lowest vibration at Γ, at 16 cm⁻¹, is too near zero to tell whether the crystal would distort."]}, "run_times": {"this_property": ["r²SCAN DFPT Γ-point phonons, permittivity and Born charges with their ground state (34 atoms, 16 k-points, further k-points of its own for the field's response): 1.8 min on 16 vCPUs (Intel Xeon).", "r²SCAN single point with band energies, 2 runs (34 atoms, 16 k-points): 72 s (bands at 56 k-points) and 74 s (bands at 98 k-points) on 16 vCPUs (Intel Xeon).", "Together these used 68 vCPU-minutes."]}}